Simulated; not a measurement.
{"material": "amorphous Nb₂Ti₂O₉ on GaN", "family": "amorphous insulators on GaN and silicon carbide", "design": {"channel": "GaN", "host": "Ti", "guest": "Nb", "share": 0.5, "nitrogen": 0}, "what": "one periodic stack of amorphous Nb₂Ti₂O₉ and GaN(0001), with two interfaces", "formula": "Ga120Nb16Ti16H18N120O81", "method": "Quenched from the melt with the learned potential PET-MAD, and partly relaxed in r²SCAN with the channel's inner planes held. The barriers use this stack's line-up, HSE06 edges for the channel, and dielectric-dependent PBE0 edges for the vibrating glass. The channel is two mirrored halves, whose backs are capped with hydrogen and face each other across a gap.", "check_against_measurements": {"summary": "Barriers for holes were compared with 18 photoemission values from three groups, mostly of simple oxides on GaN. A change of insulator within one group's values was 0.63 eV off, against 1.03 eV for predicting no change, but among the metal oxides alone it was hardly better than predicting no change. Barriers for electrons failed the same check (1.6 eV off, no better than no change), and oxynitrides, the interface's own dipole and the other properties are unchecked.", "properties": {"barrier for holes": {"bar": "missed, with an error in a change of 0.63 eV, where 0.5 was allowed and predicting no change gives 1.03", "least_change_taken_as_resolved": "0.65 eV"}}, "failed": {"barrier for electrons": "an error in a change of 1.63 eV, against a bar of 0.50 and 1.60 for predicting no change"}}, "known_limit": "Against 12 measured cases on GaN and SiC, ten of this method's conduction edges were within about 0.8 eV, as often high as low. MgO's was about 3 eV too low, and that of an oxide of Al and Ti 1.5 eV too high. So a change in the barrier for electrons between insulators was no better than predicting none.", "caveats": ["By our own rule, a cell is partly crystallised if its cations' strongest Bragg peak is over half a perfect crystal's. Glassy ones have 0.15 to 0.4 of it, and some lie between.", "The hybrid's gaps of these glasses can miss those of real films by about 2 eV either way. Silica's is 9.9 eV against a measured 8.9 (Afanas'ev and Stesmans, 2000), and MgO's barriers on GaN are 2.3 eV for holes and 0.1 for electrons, against a measured 1.2 and 2.8 (Supardan and colleagues, 2019)."], "against_photoemission": "This very pair wasn't compared. In the check's TiO₂ on GaN, the insulator's conduction edge over the channel's valence edge is 0.53 eV above one group's measured value, and the barrier for holes is 0.34 eV above one group's measured value. This design may miss by another amount.", "quench_ps": 14.1, "partly_crystallised": false, "strongest_bragg_peak_of_the_cations": 0.333, "barriers_ev": {"electrons": 0.388, "holes": 1.618}, "r2scan_gap_at_one_k_point_ev": 2.308, "largest_force_left_ev_angstrom": 0.102, "structure_from_learned_potential": {"lattice_angstrom": [[9.567, 5.524, 0.0], [-9.567, 5.524, 0.0], [0.0, 0.0, 46.588]], "sites_fractional": [["Ga", 0.9974, 0.5034, 0.6023], ["Ga", 0.1612, 0.8344, 0.6016], ["Ga", 0.9999, 0.0106, 0.6017], ["Ga", 0.1658, 0.3415, 0.6027], ["Ga", 0.3298, 0.6684, 0.6028], ["Ga", 0.3316, 0.1688, 0.6026], ["Ga", 0.5003, 0.5009, 0.6006], ["Ga", 0.671, 0.8365, 0.6019], ["Ga", 0.5001, 0.0004, 0.6023], ["Ga", 0.6661, 0.3357, 0.6027], ["Ga", 0.8298, 0.6675, 0.6009], ["Ga", 0.8331, 0.1731, 0.6021], ["N", 0.1646, 0.6696, 0.5881], ["N", 0.3318, 0.0005, 0.5895], ["N", 0.1701, 0.1755, 0.5883], ["N", 0.3343, 0.5042, 0.5888], ["N", 0.5002, 0.8327, 0.5894], ["N", 0.4987, 0.3317, 0.5882], ["N", 0.6651, 0.6688, 0.5875], ["N", 0.8315, 0.0062, 0.5879], ["N", 0.6641, 0.1681, 0.5886], ["N", 0.8314, 0.5011, 0.5876], ["N", 0.9957, 0.84, 0.5885], ["N", 0.9993, 0.3384, 0.5878], ["Ga", 0.1661, 0.6666, 0.5466], ["Ga", 0.3333, 0.0002, 0.547], ["Ga", 0.1675, 0.1683, 0.5467], ["Ga", 0.3331, 0.5003, 0.5468], ["Ga", 0.5, 0.8328, 0.5471], ["Ga", 0.5001, 0.3326, 0.5466], ["Ga", 0.6667, 0.6671, 0.5461], ["Ga", 0.8332, 0.001, 0.5464], ["Ga", 0.6667, 0.1671, 0.5468], ["Ga", 0.8332, 0.4996, 0.5464], ["Ga", 0.9992, 0.8344, 0.5466], ["Ga", 0.0, 0.334, 0.5465], ["N", 0.0, 0.5, 0.5328], ["N", 0.1667, 0.8333, 0.5328], ["N", 0.0, 0.0, 0.5328], ["N", 0.1667, 0.3333, 0.5328], ["N", 0.3333, 0.6667, 0.5328], ["N", 0.3333, 0.1667, 0.5328], ["N", 0.5, 0.5, 0.5328], ["N", 0.6667, 0.8333, 0.5328], ["N", 0.5, 0.0, 0.5328], ["N", 0.6667, 0.3333, 0.5328], ["N", 0.8333, 0.6667, 0.5328], ["N", 0.8333, 0.1667, 0.5328], ["Ga", 0.0, 0.5, 0.4908], ["Ga", 0.1667, 0.8333, 0.4908], ["Ga", 0.0, 0.0, 0.4908], ["Ga", 0.1667, 0.3333, 0.4908], ["Ga", 0.3333, 0.6667, 0.4908], ["Ga", 0.3333, 0.1667, 0.4908], ["Ga", 0.5, 0.5, 0.4908], ["Ga", 0.6667, 0.8333, 0.4908], ["Ga", 0.5, 0.0, 0.4908], ["Ga", 0.6667, 0.3333, 0.4908], ["Ga", 0.8333, 0.6667, 0.4908], ["Ga", 0.8333, 0.1667, 0.4908], ["N", 0.1667, 0.6667, 0.477], ["N", 0.3333, 1.0, 0.477], ["N", 0.1667, 0.1667, 0.477], ["N", 0.3333, 0.5, 0.477], ["N", 0.5, 0.8333, 0.477], ["N", 0.5, 0.3333, 0.477], ["N", 0.6667, 0.6667, 0.477], ["N", 0.8333, 1.0, 0.477], ["N", 0.6667, 0.1667, 0.477], ["N", 0.8333, 0.5, 0.477], ["N", 0.0, 0.8333, 0.477], ["N", 1.0, 0.3333, 0.477], ["Ga", 0.1667, 0.6667, 0.435], ["Ga", 0.3333, 1.0, 0.435], ["Ga", 0.1667, 0.1667, 0.435], ["Ga", 0.3333, 0.5, 0.435], ["Ga", 0.5, 0.8333, 0.435], ["Ga", 0.5, 0.3333, 0.435], ["Ga", 0.6667, 0.6667, 0.435], ["Ga", 0.8333, 1.0, 0.435], ["Ga", 0.6667, 0.1667, 0.435], ["Ga", 0.8333, 0.5, 0.435], ["Ga", 0.0, 0.8333, 0.435], ["Ga", 1.0, 0.3333, 0.435], ["N", 0.0, 0.5, 0.4213], ["N", 0.1667, 0.8333, 0.4213], ["N", 0.0, 0.0, 0.4213], ["N", 0.1667, 0.3333, 0.4213], ["N", 0.3333, 0.6667, 0.4213], ["N", 0.3333, 0.1667, 0.4213], ["N", 0.5, 0.5, 0.4213], ["N", 0.6667, 0.8333, 0.4213], ["N", 0.5, 0.0, 0.4213], ["N", 0.6667, 0.3333, 0.4213], ["N", 0.8333, 0.6667, 0.4213], ["N", 0.8333, 0.1667, 0.4213], ["Ga", 0.0, 0.5, 0.3793], ["Ga", 0.1667, 0.8333, 0.3793], ["Ga", 0.0, 0.0, 0.3793], ["Ga", 0.1667, 0.3333, 0.3793], ["Ga", 0.3333, 0.6667, 0.3793], ["Ga", 0.3333, 0.1667, 0.3793], ["Ga", 0.5, 0.5, 0.3793], ["Ga", 0.6667, 0.8333, 0.3793], ["Ga", 0.5, 0.0, 0.3793], ["Ga", 0.6667, 0.3333, 0.3793], ["Ga", 0.8333, 0.6667, 0.3793], ["Ga", 0.8333, 0.1667, 0.3793], ["N", 0.1667, 0.6667, 0.3655], ["N", 0.3333, 1.0, 0.3655], ["N", 0.1667, 0.1667, 0.3655], ["N", 0.3333, 0.5, 0.3655], ["N", 0.5, 0.8333, 0.3655], ["N", 0.5, 0.3333, 0.3655], ["N", 0.6667, 0.6667, 0.3655], ["N", 0.8333, 1.0, 0.3655], ["N", 0.6667, 0.1667, 0.3655], ["N", 0.8333, 0.5, 0.3655], ["N", 0.0, 0.8333, 0.3655], ["N", 1.0, 0.3333, 0.3655], ["H", 0.3333, 1.0, 0.3436], ["H", 0.1667, 0.1667, 0.3436], ["H", 0.3333, 0.5, 0.3436], ["H", 0.5, 0.8333, 0.3436], ["H", 0.6667, 0.6667, 0.3436], ["H", 0.6667, 0.1667, 0.3436], ["H", 0.8333, 0.5, 0.3436], ["H", 0.0, 0.8333, 0.3436], ["H", 1.0, 0.3333, 0.3436], ["Ga", 0.996, 0.5024, 0.0002], ["Ga", 0.1676, 0.8329, 0.9989], ["Ga", 0.9936, 0.0107, 0.0008], ["Ga", 0.1697, 0.3371, 0.9986], ["Ga", 0.3311, 0.6639, 0.0004], ["Ga", 0.3335, 0.1642, 0.999], ["Ga", 0.4992, 0.4982, 0.0041], ["Ga", 0.6616, 0.8299, 0.0014], ["Ga", 0.5014, 0.0041, 0.0], ["Ga", 0.6682, 0.3344, 0.0003], ["Ga", 0.8283, 0.6687, 0.0008], ["Ga", 0.8442, 0.1607, 0.0013], ["N", 0.1646, 0.666, 0.0137], ["N", 0.3316, 0.9985, 0.0138], ["N", 0.1689, 0.1696, 0.0128], ["N", 0.3312, 0.4986, 0.015], ["N", 0.496, 0.8339, 0.0131], ["N", 0.4985, 0.3286, 0.0141], ["N", 0.6647, 0.6672, 0.016], ["N", 0.8239, 0.9911, 0.0168], ["N", 0.6761, 0.1688, 0.0127], ["N", 0.8317, 0.5038, 0.0148], ["N", 0.0001, 0.8403, 0.0111], ["N", 0.002, 0.3366, 0.0129], ["Ga", 0.1665, 0.6667, 0.0555], ["Ga", 0.3329, 0.9997, 0.0554], ["Ga", 0.1679, 0.1678, 0.0552], ["Ga", 0.3323, 0.4996, 0.0562], ["Ga", 0.4995, 0.8335, 0.0554], ["Ga", 0.4997, 0.3319, 0.0559], ["Ga", 0.6672, 0.6674, 0.0568], ["Ga", 0.832, 0.9987, 0.0573], ["Ga", 0.6683, 0.167, 0.0553], ["Ga", 0.8331, 0.5004, 0.056], ["Ga", 0.0004, 0.8345, 0.0548], ["Ga", 0.0008, 0.3343, 0.0553], ["N", 0.0, 0.5, 0.0695], ["N", 0.1667, 0.8333, 0.0695], ["N", 0.0, 0.0, 0.0695], ["N", 0.1667, 0.3333, 0.0695], ["N", 0.3333, 0.6667, 0.0695], ["N", 0.3333, 0.1667, 0.0695], ["N", 0.5, 0.5, 0.0695], ["N", 0.6667, 0.8333, 0.0695], ["N", 0.5, 0.0, 0.0695], ["N", 0.6667, 0.3333, 0.0695], ["N", 0.8333, 0.6667, 0.0695], ["N", 0.8333, 0.1667, 0.0695], ["Ga", 0.0, 0.5, 0.1115], ["Ga", 0.1667, 0.8333, 0.1115], ["Ga", 0.0, 0.0, 0.1115], ["Ga", 0.1667, 0.3333, 0.1115], ["Ga", 0.3333, 0.6667, 0.1115], ["Ga", 0.3333, 0.1667, 0.1115], ["Ga", 0.5, 0.5, 0.1115], ["Ga", 0.6667, 0.8333, 0.1115], ["Ga", 0.5, 0.0, 0.1115], ["Ga", 0.6667, 0.3333, 0.1115], ["Ga", 0.8333, 0.6667, 0.1115], ["Ga", 0.8333, 0.1667, 0.1115], ["N", 0.1667, 0.6667, 0.1252], ["N", 0.3333, 1.0, 0.1252], ["N", 0.1667, 0.1667, 0.1252], ["N", 0.3333, 0.5, 0.1252], ["N", 0.5, 0.8333, 0.1252], ["N", 0.5, 0.3333, 0.1252], ["N", 0.6667, 0.6667, 0.1252], ["N", 0.8333, 1.0, 0.1252], ["N", 0.6667, 0.1667, 0.1252], ["N", 0.8333, 0.5, 0.1252], ["N", 0.0, 0.8333, 0.1252], ["N", 1.0, 0.3333, 0.1252], ["Ga", 0.1667, 0.6667, 0.1672], ["Ga", 0.3333, 1.0, 0.1672], ["Ga", 0.1667, 0.1667, 0.1672], ["Ga", 0.3333, 0.5, 0.1672], ["Ga", 0.5, 0.8333, 0.1672], ["Ga", 0.5, 0.3333, 0.1672], ["Ga", 0.6667, 0.6667, 0.1672], ["Ga", 0.8333, 1.0, 0.1672], ["Ga", 0.6667, 0.1667, 0.1672], ["Ga", 0.8333, 0.5, 0.1672], ["Ga", 0.0, 0.8333, 0.1672], ["Ga", 1.0, 0.3333, 0.1672], ["N", 0.0, 0.5, 0.181], ["N", 0.1667, 0.8333, 0.181], ["N", 0.0, 0.0, 0.181], ["N", 0.1667, 0.3333, 0.181], ["N", 0.3333, 0.6667, 0.181], ["N", 0.3333, 0.1667, 0.181], ["N", 0.5, 0.5, 0.181], ["N", 0.6667, 0.8333, 0.181], ["N", 0.5, 0.0, 0.181], ["N", 0.6667, 0.3333, 0.181], ["N", 0.8333, 0.6667, 0.181], ["N", 0.8333, 0.1667, 0.181], ["Ga", 0.0, 0.5, 0.223], ["Ga", 0.1667, 0.8333, 0.223], ["Ga", 0.0, 0.0, 0.223], ["Ga", 0.1667, 0.3333, 0.223], ["Ga", 0.3333, 0.6667, 0.223], ["Ga", 0.3333, 0.1667, 0.223], ["Ga", 0.5, 0.5, 0.223], ["Ga", 0.6667, 0.8333, 0.223], ["Ga", 0.5, 0.0, 0.223], ["Ga", 0.6667, 0.3333, 0.223], ["Ga", 0.8333, 0.6667, 0.223], ["Ga", 0.8333, 0.1667, 0.223], ["N", 0.1667, 0.6667, 0.2367], ["N", 0.3333, 1.0, 0.2367], ["N", 0.1667, 0.1667, 0.2367], ["N", 0.3333, 0.5, 0.2367], ["N", 0.5, 0.8333, 0.2367], ["N", 0.5, 0.3333, 0.2367], ["N", 0.6667, 0.6667, 0.2367], ["N", 0.8333, 1.0, 0.2367], ["N", 0.6667, 0.1667, 0.2367], ["N", 0.8333, 0.5, 0.2367], ["N", 0.0, 0.8333, 0.2367], ["N", 1.0, 0.3333, 0.2367], ["H", 0.3333, 1.0, 0.2586], ["H", 0.1667, 0.1667, 0.2586], ["H", 0.3333, 0.5, 0.2586], ["H", 0.5, 0.8333, 0.2586], ["H", 0.6667, 0.6667, 0.2586], ["H", 0.6667, 0.1667, 0.2586], ["H", 0.8333, 0.5, 0.2586], ["H", 0.0, 0.8333, 0.2586], ["H", 1.0, 0.3333, 0.2586], ["O", 0.2369, 0.1669, 0.7626], ["Ti", 0.3386, 0.2724, 0.7935], ["O", 0.673, 0.5357, 0.9164], ["O", 0.9143, 0.6002, 0.8274], ["Ti", 0.0276, 0.1952, 0.9355], ["O", 0.509, 0.5241, 0.9654], ["O", 0.3255, 0.6331, 0.9616], ["Nb", 0.0253, 0.7816, 0.8431], ["O", 0.8149, 0.6366, 0.64], ["O", 0.6453, 0.9984, 0.7446], ["O", 0.4937, 0.3507, 0.6905], ["O", 0.8995, 0.982, 0.7403], ["Nb", 0.6372, 0.0517, 0.8363], ["O", 0.9506, 0.1135, 0.9714], ["Ti", 0.4901, 0.4223, 0.8965], ["O", 0.4798, 0.7136, 0.7602], ["O", 0.5342, 0.9517, 0.8021], ["Ti", 0.3098, 0.625, 0.7382], ["O", 0.1862, 0.8598, 0.8181], ["O", 0.9886, 0.5153, 0.6421], ["O", 0.1784, 0.812, 0.9599], ["O", 0.851, 0.1282, 0.9181], ["Ti", 0.3174, 0.0215, 0.8352], ["Ti", 0.2603, 0.5174, 0.9327], ["O", 0.6744, 0.7953, 0.9034], ["O", 0.2988, 0.7803, 0.7452], ["O", 0.4637, 0.0228, 0.8521], ["Nb", 0.5847, 0.6515, 0.7848], ["O", 0.3951, 0.9315, 0.6991], ["O", 0.7123, 0.2525, 0.8242], ["O", 0.3219, 0.161, 0.6424], ["Nb", 0.4319, 0.1015, 0.9326], ["O", 0.9046, 0.2444, 0.7367], ["O", 0.0995, 0.7518, 0.8734], ["O", 0.2795, 0.9617, 0.9114], ["Ti", 0.8235, 0.3412, 0.6668], ["O", 0.5812, 0.5511, 0.8665], ["O", 0.9608, 0.6799, 0.9199], ["O", 0.0176, 0.1661, 0.86], ["O", 0.1736, 0.0176, 0.8575], ["Nb", 0.8177, 0.4954, 0.9379], ["O", 0.4992, 0.2639, 0.909], ["O", 0.0229, 0.1829, 0.7763], ["O", 0.8168, 0.4993, 0.6839], ["O", 0.7469, 0.7054, 0.7705], ["O", 0.6338, 0.8846, 0.6927], ["Nb", 0.8864, 0.4121, 0.8212], ["Nb", 0.1639, 0.5383, 0.6688], ["O", 0.866, 0.8069, 0.856], ["Nb", 0.3115, 0.2071, 0.6801], ["O", 0.1136, 0.815, 0.6398], ["Nb", 0.6336, 0.6592, 0.9415], ["Ti", 0.1583, 0.1539, 0.878], ["O", 0.937, 0.8257, 0.6825], ["O", 0.8504, 0.2116, 0.6412], ["O", 0.2138, 0.2597, 0.8184], ["O", 0.7926, 0.6571, 0.9615], ["Ti", 0.008, 0.203, 0.662], ["O", 0.3357, 0.1491, 0.9594], ["Nb", 0.0507, 0.0116, 0.7638], ["Nb", 0.6777, 0.7439, 0.8624], ["O", 0.149, 0.377, 0.6414], ["Ti", 0.9105, 0.3009, 0.8903], ["O", 0.1105, 0.8923, 0.749], ["Nb", 0.9991, 0.1472, 0.8181], ["Nb", 0.6422, 0.4961, 0.6677], ["O", 0.9632, 0.5082, 0.9614], ["Ti", 0.4898, 0.9165, 0.7645], ["O", 0.0075, 0.3316, 0.8116], ["O", 0.1007, 0.1079, 0.9153], ["O", 0.0809, 0.3562, 0.9107], ["O", 0.1803, 0.4801, 0.7579], ["O", 0.8826, 0.0561, 0.6876], ["O", 0.7251, 0.8449, 0.64], ["O", 0.8043, 0.0567, 0.8191], ["O", 0.8251, 0.3785, 0.9095], ["O", 0.4195, 0.036, 0.7556], ["O", 0.1745, 0.2496, 0.6857], ["Ti", 0.283, 0.9421, 0.7309], ["O", 0.6235, 0.8942, 0.8607], ["O", 0.4001, 0.1679, 0.8115], ["O", 0.5166, 0.9883, 0.6415], ["O", 0.6764, 0.36, 0.9613], ["O", 0.5103, 0.0474, 0.9623], ["O", 0.6137, 0.7217, 0.8224], ["O", 0.1088, 0.6611, 0.6873], ["O", 0.2942, 0.657, 0.6418], ["Ti", 0.7747, 0.8475, 0.6756], ["O", 0.6674, 0.6556, 0.6862], ["O", 0.9921, 0.3633, 0.6832], ["O", 0.1754, 0.3532, 0.9583], ["O", 0.5472, 0.0059, 0.9115], ["O", 0.4783, 0.4544, 0.7855], ["O", 0.2111, 0.6389, 0.9139], ["O", 0.5217, 0.4892, 0.6392], ["O", 0.9585, 0.4123, 0.8589], ["O", 0.0064, 0.9766, 0.8035], ["O", 0.3227, 0.3101, 0.8778], ["Nb", 0.5576, 0.9936, 0.6797], ["O", 0.2619, 0.0613, 0.705], ["Ti", 0.6822, 0.9901, 0.8997], ["Ti", 0.8125, 0.0702, 0.7238], ["Ti", 0.0059, 0.3446, 0.7683], ["O", 0.7504, 0.1457, 0.8718], ["O", 0.9103, 0.4341, 0.7804], ["O", 0.6794, 0.3426, 0.6424], ["O", 0.6703, 0.8213, 0.9618], ["Nb", 0.9813, 0.6994, 0.666], ["O", 0.6952, 0.1766, 0.6898], ["Nb", 0.1514, 0.7662, 0.9211], ["O", 0.4268, 0.5301, 0.9164], ["O", 0.29, 0.5725, 0.7009], ["O", 0.0139, 0.0812, 0.6382]]}, "structure_after_r2scan": {"lattice_angstrom": [[9.567, 5.524, 0.0], [-9.567, 5.524, 0.0], [0.0, 0.0, 46.588]], "sites_fractional": [["Ga", 0.9997, 0.5025, 0.602], ["Ga", 0.1637, 0.8334, 0.6015], ["Ga", 0.0019, 0.009, 0.6016], ["Ga", 0.1677, 0.3399, 0.6026], ["Ga", 0.3321, 0.6676, 0.6024], ["Ga", 0.334, 0.1677, 0.6024], ["Ga", 0.5025, 0.5001, 0.6007], ["Ga", 0.6728, 0.8356, 0.6022], ["Ga", 0.5026, 0.9993, 0.602], ["Ga", 0.6683, 0.335, 0.6025], ["Ga", 0.8321, 0.6665, 0.601], ["Ga", 0.8352, 0.1718, 0.6022], ["N", 0.1667, 0.6687, 0.588], ["N", 0.3341, 0.9995, 0.5895], ["N", 0.1719, 0.1744, 0.5883], ["N", 0.3363, 0.5031, 0.5888], ["N", 0.5023, 0.8317, 0.5892], ["N", 0.5009, 0.3313, 0.5882], ["N", 0.6675, 0.6683, 0.5877], ["N", 0.8335, 0.0051, 0.588], ["N", 0.6666, 0.1677, 0.5887], ["N", 0.8337, 0.5007, 0.5877], ["N", 0.998, 0.8387, 0.5886], ["N", 0.0014, 0.3374, 0.5879], ["Ga", 0.1664, 0.6665, 0.5465], ["Ga", 0.3336, 0.0001, 0.5469], ["Ga", 0.1677, 0.1683, 0.5467], ["Ga", 0.3334, 0.5002, 0.5467], ["Ga", 0.5004, 0.8327, 0.5469], ["Ga", 0.5003, 0.3326, 0.5466], ["Ga", 0.667, 0.6672, 0.5462], ["Ga", 0.8333, 0.0009, 0.5465], ["Ga", 0.6671, 0.1672, 0.5468], ["Ga", 0.8335, 0.4997, 0.5463], ["Ga", 0.9994, 0.8342, 0.5466], ["Ga", 0.0002, 0.3339, 0.5465], ["N", 0.0, 0.5, 0.5328], ["N", 0.1667, 0.8333, 0.5328], ["N", 0.0, 0.0, 0.5328], ["N", 0.1667, 0.3333, 0.5328], ["N", 0.3333, 0.6667, 0.5328], ["N", 0.3333, 0.1667, 0.5328], ["N", 0.5, 0.5, 0.5328], ["N", 0.6667, 0.8333, 0.5328], ["N", 0.5, 0.0, 0.5328], ["N", 0.6667, 0.3333, 0.5328], ["N", 0.8333, 0.6667, 0.5328], ["N", 0.8333, 0.1667, 0.5328], ["Ga", 0.0, 0.5, 0.4908], ["Ga", 0.1667, 0.8333, 0.4908], ["Ga", 0.0, 0.0, 0.4908], ["Ga", 0.1667, 0.3333, 0.4908], ["Ga", 0.3333, 0.6667, 0.4908], ["Ga", 0.3333, 0.1667, 0.4908], ["Ga", 0.5, 0.5, 0.4908], ["Ga", 0.6667, 0.8333, 0.4908], ["Ga", 0.5, 0.0, 0.4908], ["Ga", 0.6667, 0.3333, 0.4908], ["Ga", 0.8333, 0.6667, 0.4908], ["Ga", 0.8333, 0.1667, 0.4908], ["N", 0.1667, 0.6667, 0.477], ["N", 0.3333, 1.0, 0.477], ["N", 0.1667, 0.1667, 0.477], ["N", 0.3333, 0.5, 0.477], ["N", 0.5, 0.8333, 0.477], ["N", 0.5, 0.3333, 0.477], ["N", 0.6667, 0.6667, 0.477], ["N", 0.8333, 1.0, 0.477], ["N", 0.6667, 0.1667, 0.477], ["N", 0.8333, 0.5, 0.477], ["N", 0.0, 0.8333, 0.477], ["N", 1.0, 0.3333, 0.477], ["Ga", 0.1667, 0.6667, 0.435], ["Ga", 0.3333, 1.0, 0.435], ["Ga", 0.1667, 0.1667, 0.435], ["Ga", 0.3333, 0.5, 0.435], ["Ga", 0.5, 0.8333, 0.435], ["Ga", 0.5, 0.3333, 0.435], ["Ga", 0.6667, 0.6667, 0.435], ["Ga", 0.8333, 1.0, 0.435], ["Ga", 0.6667, 0.1667, 0.435], ["Ga", 0.8333, 0.5, 0.435], ["Ga", 0.0, 0.8333, 0.435], ["Ga", 1.0, 0.3333, 0.435], ["N", 0.0, 0.5, 0.4213], ["N", 0.1667, 0.8333, 0.4213], ["N", 0.0, 0.0, 0.4213], ["N", 0.1667, 0.3333, 0.4213], ["N", 0.3333, 0.6667, 0.4213], ["N", 0.3333, 0.1667, 0.4213], ["N", 0.5, 0.5, 0.4213], ["N", 0.6667, 0.8333, 0.4213], ["N", 0.5, 0.0, 0.4213], ["N", 0.6667, 0.3333, 0.4213], ["N", 0.8333, 0.6667, 0.4213], ["N", 0.8333, 0.1667, 0.4213], ["Ga", 0.0, 0.5, 0.3793], ["Ga", 0.1667, 0.8333, 0.3793], ["Ga", 0.0, 0.0, 0.3793], ["Ga", 0.1667, 0.3333, 0.3793], ["Ga", 0.3333, 0.6667, 0.3793], ["Ga", 0.3333, 0.1667, 0.3793], ["Ga", 0.5, 0.5, 0.3793], ["Ga", 0.6667, 0.8333, 0.3793], ["Ga", 0.5, 0.0, 0.3793], ["Ga", 0.6667, 0.3333, 0.3793], ["Ga", 0.8333, 0.6667, 0.3793], ["Ga", 0.8333, 0.1667, 0.3793], ["N", 0.1667, 0.6667, 0.3655], ["N", 0.3333, 1.0, 0.3655], ["N", 0.1667, 0.1667, 0.3655], ["N", 0.3333, 0.5, 0.3655], ["N", 0.5, 0.8333, 0.3655], ["N", 0.5, 0.3333, 0.3655], ["N", 0.6667, 0.6667, 0.3655], ["N", 0.8333, 1.0, 0.3655], ["N", 0.6667, 0.1667, 0.3655], ["N", 0.8333, 0.5, 0.3655], ["N", 0.0, 0.8333, 0.3655], ["N", 1.0, 0.3333, 0.3655], ["H", 0.3333, 1.0, 0.3436], ["H", 0.1667, 0.1667, 0.3436], ["H", 0.3333, 0.5, 0.3436], ["H", 0.5, 0.8333, 0.3436], ["H", 0.6667, 0.6667, 0.3436], ["H", 0.6667, 0.1667, 0.3436], ["H", 0.8333, 0.5, 0.3436], ["H", 0.0, 0.8333, 0.3436], ["H", 1.0, 0.3333, 0.3436], ["Ga", 0.9959, 0.4998, 0.9999], ["Ga", 0.1674, 0.8303, 0.9987], ["Ga", 0.9936, 0.0086, 0.0006], ["Ga", 0.1695, 0.3345, 0.9986], ["Ga", 0.331, 0.6616, 0.0], ["Ga", 0.3336, 0.1615, 0.9989], ["Ga", 0.4991, 0.4965, 0.0035], ["Ga", 0.6627, 0.8276, 0.0012], ["Ga", 0.5016, 0.0014, 0.0001], ["Ga", 0.6683, 0.3322, 0.0002], ["Ga", 0.8284, 0.6657, 0.0005], ["Ga", 0.8438, 0.1588, 0.0011], ["N", 0.1647, 0.6636, 0.0136], ["N", 0.3317, 0.996, 0.0138], ["N", 0.1692, 0.1675, 0.0128], ["N", 0.3315, 0.4967, 0.0148], ["N", 0.4967, 0.8312, 0.013], ["N", 0.4987, 0.3269, 0.0139], ["N", 0.6651, 0.6647, 0.0158], ["N", 0.8243, 0.9897, 0.0168], ["N", 0.6756, 0.1667, 0.0128], ["N", 0.8318, 0.5014, 0.0146], ["N", 0.0, 0.838, 0.0109], ["N", 0.0021, 0.3342, 0.0129], ["Ga", 0.1665, 0.6663, 0.0554], ["Ga", 0.3328, 0.9995, 0.0554], ["Ga", 0.1679, 0.1676, 0.0551], ["Ga", 0.3324, 0.4994, 0.0561], ["Ga", 0.4995, 0.8331, 0.0553], ["Ga", 0.4997, 0.3318, 0.0557], ["Ga", 0.6671, 0.667, 0.0567], ["Ga", 0.8319, 0.9986, 0.0573], ["Ga", 0.6683, 0.1668, 0.0552], ["Ga", 0.8331, 0.5002, 0.0559], ["Ga", 0.0003, 0.8342, 0.0547], ["Ga", 0.0008, 0.3341, 0.0553], ["N", 0.0, 0.5, 0.0695], ["N", 0.1667, 0.8333, 0.0695], ["N", 0.0, 0.0, 0.0695], ["N", 0.1667, 0.3333, 0.0695], ["N", 0.3333, 0.6667, 0.0695], ["N", 0.3333, 0.1667, 0.0695], ["N", 0.5, 0.5, 0.0695], ["N", 0.6667, 0.8333, 0.0695], ["N", 0.5, 0.0, 0.0695], ["N", 0.6667, 0.3333, 0.0695], ["N", 0.8333, 0.6667, 0.0695], ["N", 0.8333, 0.1667, 0.0695], ["Ga", 0.0, 0.5, 0.1115], ["Ga", 0.1667, 0.8333, 0.1115], ["Ga", 0.0, 0.0, 0.1115], ["Ga", 0.1667, 0.3333, 0.1115], ["Ga", 0.3333, 0.6667, 0.1115], ["Ga", 0.3333, 0.1667, 0.1115], ["Ga", 0.5, 0.5, 0.1115], ["Ga", 0.6667, 0.8333, 0.1115], ["Ga", 0.5, 0.0, 0.1115], ["Ga", 0.6667, 0.3333, 0.1115], ["Ga", 0.8333, 0.6667, 0.1115], ["Ga", 0.8333, 0.1667, 0.1115], ["N", 0.1667, 0.6667, 0.1252], ["N", 0.3333, 1.0, 0.1252], ["N", 0.1667, 0.1667, 0.1252], ["N", 0.3333, 0.5, 0.1252], ["N", 0.5, 0.8333, 0.1252], ["N", 0.5, 0.3333, 0.1252], ["N", 0.6667, 0.6667, 0.1252], ["N", 0.8333, 1.0, 0.1252], ["N", 0.6667, 0.1667, 0.1252], ["N", 0.8333, 0.5, 0.1252], ["N", 0.0, 0.8333, 0.1252], ["N", 1.0, 0.3333, 0.1252], ["Ga", 0.1667, 0.6667, 0.1672], ["Ga", 0.3333, 1.0, 0.1672], ["Ga", 0.1667, 0.1667, 0.1672], ["Ga", 0.3333, 0.5, 0.1672], ["Ga", 0.5, 0.8333, 0.1672], ["Ga", 0.5, 0.3333, 0.1672], ["Ga", 0.6667, 0.6667, 0.1672], ["Ga", 0.8333, 1.0, 0.1672], ["Ga", 0.6667, 0.1667, 0.1672], ["Ga", 0.8333, 0.5, 0.1672], ["Ga", 0.0, 0.8333, 0.1672], ["Ga", 1.0, 0.3333, 0.1672], ["N", 0.0, 0.5, 0.181], ["N", 0.1667, 0.8333, 0.181], ["N", 0.0, 0.0, 0.181], ["N", 0.1667, 0.3333, 0.181], ["N", 0.3333, 0.6667, 0.181], ["N", 0.3333, 0.1667, 0.181], ["N", 0.5, 0.5, 0.181], ["N", 0.6667, 0.8333, 0.181], ["N", 0.5, 0.0, 0.181], ["N", 0.6667, 0.3333, 0.181], ["N", 0.8333, 0.6667, 0.181], ["N", 0.8333, 0.1667, 0.181], ["Ga", 0.0, 0.5, 0.223], ["Ga", 0.1667, 0.8333, 0.223], ["Ga", 0.0, 0.0, 0.223], ["Ga", 0.1667, 0.3333, 0.223], ["Ga", 0.3333, 0.6667, 0.223], ["Ga", 0.3333, 0.1667, 0.223], ["Ga", 0.5, 0.5, 0.223], ["Ga", 0.6667, 0.8333, 0.223], ["Ga", 0.5, 0.0, 0.223], ["Ga", 0.6667, 0.3333, 0.223], ["Ga", 0.8333, 0.6667, 0.223], ["Ga", 0.8333, 0.1667, 0.223], ["N", 0.1667, 0.6667, 0.2367], ["N", 0.3333, 1.0, 0.2367], ["N", 0.1667, 0.1667, 0.2367], ["N", 0.3333, 0.5, 0.2367], ["N", 0.5, 0.8333, 0.2367], ["N", 0.5, 0.3333, 0.2367], ["N", 0.6667, 0.6667, 0.2367], ["N", 0.8333, 1.0, 0.2367], ["N", 0.6667, 0.1667, 0.2367], ["N", 0.8333, 0.5, 0.2367], ["N", 0.0, 0.8333, 0.2367], ["N", 1.0, 0.3333, 0.2367], ["H", 0.3333, 1.0, 0.2586], ["H", 0.1667, 0.1667, 0.2586], ["H", 0.3333, 0.5, 0.2586], ["H", 0.5, 0.8333, 0.2586], ["H", 0.6667, 0.6667, 0.2586], ["H", 0.6667, 0.1667, 0.2586], ["H", 0.8333, 0.5, 0.2586], ["H", 0.0, 0.8333, 0.2586], ["H", 1.0, 0.3333, 0.2586], ["O", 0.2343, 0.1477, 0.7609], ["Ti", 0.3379, 0.2546, 0.7915], ["O", 0.6721, 0.5233, 0.9166], ["O", 0.9205, 0.5849, 0.827], ["Ti", 0.0296, 0.1872, 0.9349], ["O", 0.5096, 0.5171, 0.9648], ["O", 0.3283, 0.627, 0.9614], ["Nb", 0.0278, 0.7669, 0.8424], ["O", 0.8216, 0.6373, 0.6402], ["O", 0.6462, 0.9824, 0.7462], ["O", 0.4998, 0.3452, 0.6901], ["O", 0.8956, 0.9547, 0.7397], ["Nb", 0.6377, 0.0355, 0.8354], ["O", 0.9506, 0.11, 0.9711], ["Ti", 0.4889, 0.4103, 0.8965], ["O", 0.4772, 0.6973, 0.76], ["O", 0.5296, 0.9312, 0.8021], ["Ti", 0.3089, 0.6069, 0.7375], ["O", 0.1904, 0.8447, 0.8181], ["O", 0.9941, 0.511, 0.6421], ["O", 0.175, 0.8024, 0.9599], ["O", 0.854, 0.1152, 0.9171], ["Ti", 0.32, 0.009, 0.8346], ["Ti", 0.2613, 0.5089, 0.9327], ["O", 0.6744, 0.7807, 0.903], ["O", 0.2953, 0.7605, 0.744], ["O", 0.4681, 0.0139, 0.8519], ["Nb", 0.5833, 0.6333, 0.784], ["O", 0.406, 0.9212, 0.6988], ["O", 0.7147, 0.2345, 0.8227], ["O", 0.3291, 0.1592, 0.6422], ["Nb", 0.431, 0.091, 0.9328], ["O", 0.8994, 0.2233, 0.7359], ["O", 0.1002, 0.7409, 0.8735], ["O", 0.2791, 0.9515, 0.9116], ["Ti", 0.8292, 0.3382, 0.6668], ["O", 0.5831, 0.5375, 0.8664], ["O", 0.9583, 0.6688, 0.9195], ["O", 0.0216, 0.1516, 0.8591], ["O", 0.1768, 0.006, 0.8568], ["Nb", 0.8163, 0.4832, 0.937], ["O", 0.4986, 0.2527, 0.9091], ["O", 0.0181, 0.1591, 0.7752], ["O", 0.8233, 0.4963, 0.6837], ["O", 0.7453, 0.687, 0.7697], ["O", 0.6513, 0.889, 0.6948], ["Nb", 0.8883, 0.3953, 0.8196], ["Nb", 0.1688, 0.5329, 0.6681], ["O", 0.8666, 0.7909, 0.8554], ["Nb", 0.3179, 0.1988, 0.6801], ["O", 0.1201, 0.8099, 0.6398], ["Nb", 0.6373, 0.6526, 0.9412], ["Ti", 0.1602, 0.1399, 0.878], ["O", 0.9465, 0.823, 0.6827], ["O", 0.8549, 0.2061, 0.6415], ["O", 0.2148, 0.2457, 0.8163], ["O", 0.7938, 0.6479, 0.9613], ["Ti", 0.013, 0.1963, 0.6623], ["O", 0.3365, 0.1407, 0.9594], ["Nb", 0.0496, 0.9896, 0.7631], ["Nb", 0.6785, 0.7293, 0.8613], ["O", 0.1536, 0.3711, 0.6416], ["Ti", 0.9114, 0.2871, 0.8892], ["O", 0.1099, 0.8733, 0.7479], ["Nb", 0.0006, 0.1288, 0.8171], ["Nb", 0.6471, 0.4917, 0.6674], ["O", 0.9622, 0.4996, 0.9612], ["Ti", 0.487, 0.8965, 0.7642], ["O", 0.0061, 0.3121, 0.8101], ["O", 0.1033, 0.0982, 0.9156], ["O", 0.0824, 0.3457, 0.9103], ["O", 0.1791, 0.4591, 0.7566], ["O", 0.8934, 0.0518, 0.6881], ["O", 0.7231, 0.843, 0.6406], ["O", 0.8058, 0.0394, 0.8188], ["O", 0.8284, 0.3671, 0.9089], ["O", 0.416, 0.0151, 0.755], ["O", 0.1808, 0.2408, 0.6857], ["Ti", 0.2835, 0.9244, 0.7294], ["O", 0.6237, 0.8794, 0.8602], ["O", 0.3996, 0.1508, 0.8099], ["O", 0.5242, 0.9842, 0.6409], ["O", 0.6761, 0.3492, 0.961], ["O", 0.5091, 0.0345, 0.962], ["O", 0.6145, 0.704, 0.8217], ["O", 0.1153, 0.6563, 0.6873], ["O", 0.2987, 0.6525, 0.6415], ["Ti", 0.7833, 0.8421, 0.6753], ["O", 0.6739, 0.6523, 0.6862], ["O", 0.9957, 0.3582, 0.6833], ["O", 0.1764, 0.3471, 0.9583], ["O", 0.5492, 0.9941, 0.9111], ["O", 0.4771, 0.437, 0.7834], ["O", 0.21, 0.6295, 0.9141], ["O", 0.5283, 0.4894, 0.6392], ["O", 0.9604, 0.3938, 0.8573], ["O", 0.009, 0.9578, 0.8032], ["O", 0.3222, 0.2975, 0.8771], ["Nb", 0.5673, 0.9897, 0.6789], ["O", 0.2688, 0.0489, 0.7041], ["Ti", 0.6831, 0.9769, 0.8991], ["Ti", 0.8112, 0.0452, 0.7241], ["Ti", 0.0028, 0.3235, 0.7668], ["O", 0.7509, 0.1312, 0.8712], ["O", 0.9109, 0.4171, 0.779], ["O", 0.6851, 0.3435, 0.6422], ["O", 0.6741, 0.8131, 0.9619], ["Nb", 0.9882, 0.6953, 0.666], ["O", 0.6928, 0.1749, 0.6887], ["Nb", 0.1494, 0.7555, 0.9212], ["O", 0.4244, 0.5181, 0.9157], ["O", 0.2935, 0.5599, 0.7001], ["O", 0.0161, 0.0731, 0.6385]]}, "definitions": "The barrier for holes is the channel's valence edge less the insulator's, and that for electrons is the insulator's conduction edge less the channel's. By our own rule, the glass's valence edge passes over one filled level for every 20 anions, which in oxides usually puts it 0.2 to 0.7 eV under the highest, and with nitrogen can put it further. Its conduction edge passes over up to as many empty levels that are spread over fewer than ten atoms.", "run_times": ["r²SCAN and HSE06 on the channel's crystal (4 atoms): 11 s on 16 vCPUs (Intel Xeon).", "melt, quench and vibrations of the glass with PET-MAD, 6 runs (104 atoms): 1,582 to 1,771 s each on 4 vCPUs (AMD EPYC).", "r²SCAN relaxation of the glass in the DFT code, 6 runs (104 atoms): 267 to 966 s each on 16 vCPUs (AMD EPYC, Intel Xeon).", "levels of the glass in the DFT code, once with HSE06 and twice with dielectric-dependent PBE0, 6 runs (104 atoms): 393 to 732 s each on 16 vCPUs (AMD EPYC, Intel Xeon).", "melt and quench of the insulator on the channel with PET-MAD, 10 runs (281 atoms): 869 to 2,009 s each on 16 vCPUs (AMD EPYC, Intel Xeon).", "r²SCAN relaxation of the stack in the DFT code, 10 runs (371 atoms): 467 to 696 s each on 16 vCPUs (AMD EPYC, Intel Xeon)."]}